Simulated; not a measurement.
{"formula": "Ba2Pd2Bi", "space_group": "C2/c", "property": "Bader charges", "method": {"name": "r²SCAN+rVV10, with Bader's analysis of the density", "program": "our DFT code", "known_error": "In our tests on over 100 crystals, our DFT code's and VASP's mean charges of an element differed by 0.01 e in the median, and by about 0.3 e at most, in perchlorates, where our DFT code's match a calculation with all the electrons."}, "notes": ["A Bader charge is not an oxidation state: in a salt it's usually smaller, and in an alloy it also counts how the atoms share the space.", "Our own script averages the atoms' charges, and gives any maximum of the density on a bond between two like atoms of a non-metal or metalloid to those atoms.", "Electrons between the atoms, as in an electride, count as an atom's unless the density has a maximum there.", "The values leave out spin–orbit coupling."], "structure": {"cell": {"a": 10.621, "b": 6.142, "c": 8.879, "beta": 103.96}, "sites": [["Ba", "8f", 0.1471, 0.1545, 0.1485], ["Pd", "8f", 0.1373, 0.3696, 0.492], ["Bi", "4e", 0, 0.6565, 0.25]], "relaxed_in": "r²SCAN+rVV10", "starting_structure": "a calculated one from the Alexandria database"}, "values": {"mean_charges_e": {"Ba": 1.18, "Pd": -0.82, "Bi": -0.73}, "mean_basin_volumes_Å3": {"Ba": 26.9, "Pd": 25.9, "Bi": 34.9}}, "ground_state": {"method": "r²SCAN+rVV10", "program": "our DFT code", "energy_above_hull_meV_per_atom": 90, "magnetic_order": "none"}, "run_times": {"this_property": ["Our DFT code, r²SCAN+rVV10 single point with Bader charges (10 atoms, 320 k-points): 31 s on 16 vCPUs (Intel Xeon)."]}}